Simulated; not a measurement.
{"formula": "AlWO4", "space_group": "C2/m", "property": "core-level binding energy in X-ray photoemission", "of": {"line": "W 4f7/2"}, "method": {"name": "r²SCAN+U (U = 3 eV on W) without the valence electrons' spin–orbit coupling, with a core electron taken out of one atom in a supercell of 72 atoms, and the valence electrons relaxed (ΔSCF)", "program": "dft", "known_error": "We have set no line with a U against a measurement. Without one, r²SCAN's own energies in crystals with a gap were usually too high, by up to 1.3 eV for a 1s line and 3.8 for others."}, "notes": ["The hole leaves the supercell charged. The DFT code adds 0.44 eV for its periodic images, with the electrons' permittivity of 4.1 to 6.8 that it gives in r²SCAN.", "Counted from the valence band's top, an energy tells as much of that top as of the atom's charge, and a spectrum that is counted from the Fermi level would lie higher.", "The energies are the calculation's own, with no measured line to set their scale. In the supercell, the DFT code's search for a lower state of the electrons was off. Satellites, vibrations and surfaces are left out.", "The remaining notes are on the crystal's structure and ground state.", "In our tests on oxides, the gap in r²SCAN with a U missed measured ones by 0.5 eV on average, and was about as often too wide as too narrow."], "caution": "The crystal's structure or ground state is in some doubt; see the notes after the results.", "structure": {"cell": {"a": 9.114, "b": 5.726, "c": 4.563, "beta": 92.34}, "sites": [["Al", "4i", 0.2393, 0, 0.5107], ["W", "4g", 0, 0.272, 0], ["O", "4i", 0.0972, 0, 0.8008], ["O", "4i", 0.3849, 0, 0.2219], ["O", "8j", 0.1506, 0.2544, 0.3028]], "relaxed_in": "r²SCAN+U (U = 3 eV on W)", "starting_structure": "a measured one from the Crystallography Open Database"}, "values": {"binding_energy_from_the_valence_band_top_eV": 33.69, "counted_from": "the valence band's top"}, "ground_state": {"method": "r²SCAN+U", "program": "dft", "energy_above_hull_meV_per_atom": 0, "magnetic_order": "none"}, "notes_on_the_results": {"notes": ["The same calculation in plain r²SCAN gives 33.83 eV.", "The remaining notes are on the crystal's structure and ground state.", "One compound that might be among its lowest competing phases, W₈O₂₁ (from the Materials Project, space group Pbam, with 116 atoms in its primitive cell), went uncalculated, so the energy above the hull may be too low."]}, "run_times": {"this_property": ["r²SCAN+U single point (12 atoms, 36 k-points): 6 s on 4 vCPUs (AMD EPYC).", "r²SCAN DFPT permittivity and Born charges with their ground state (12 atoms, 160 k-points, further k-points of its own for the field's response): 14 s on 16 vCPUs (AMD EPYC).", "pydefect, image-charge correction: 2 s on 4 vCPUs (Intel Xeon).", "r²SCAN+U ΔSCF core-level binding energy from a ground state and a spin-polarised core-hole run (72 atoms, 6 k-points): 68 s on 16 vCPUs (AMD EPYC).", "r²SCAN single point (12 atoms, 36 k-points): 5 s on 4 vCPUs (AMD EPYC).", "r²SCAN ΔSCF core-level binding energy from a ground state and a spin-polarised core-hole run (72 atoms, 6 k-points): 44 s on 16 vCPUs (AMD EPYC).", "Together these used 34 vCPU-minutes."]}}